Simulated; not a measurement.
{"formula": "La3Au4Ge4", "space_group": "Immm", "property": "relaxed structure and formation energy", "method": {"name": "r²SCAN", "program": "our DFT code", "known_error": "On alloys and other crystals with few anions or none in our tests, it missed measured formation enthalpies by 0.05 eV per atom and volumes by 1.5% on average. Its competing phases and elements may have used any of our builds. Put on one zero, their energies agreed within 0.13 meV per atom in nine of ten, but about one magnetic run in fifty ended in another state."}, "notes": ["A learned potential took the relaxation's first steps, and DFT finished it. No distortion of lower symmetry was looked for, except any that an order of spins or orbitals brings, so the crystal may be unstable against one.", "The values with spin–orbit coupling rest on a further run, with no atom moved. All the others leave it out. In our tests on six compounds, our DFT code and VASP differed by 0.01 eV per atom on average in the coupling's effect on the formation energy.", "The hull is built from a list of measured and predicted phases of these elements, in the same method. Most of those were relaxed by a learned potential and then loosely by DFT, which in a few left the potential's cell as it was.", "In our tests the cohesive energies of 22 transition metals missed by 0.4 eV per atom on average, and a compound carries its elements' errors in proportion.", "The states at the Fermi level are averaged over about 0.1 eV.", "A label such as La1 counts that element's sites, in the structure's order.", "The formation energy is relative to double hcp La, fcc Au and diamond Ge."], "structure": {"cell": {"a": 4.365, "b": 4.431, "c": 25.782}, "sites": [["La", "2a", 0, 0, 0], ["La", "4j", 0.5, 0, 0.35], ["Au", "4i", 0, 0, 0.2512], ["Au", "4j", 0.5, 0, 0.0947], ["Ge", "4i", 0, 0, 0.4515], ["Ge", "4j", 0.5, 0, 0.1924]], "relaxed_in": "r²SCAN", "before_relaxation": {"source": "a calculated one, made by putting other elements into a structure from the Materials Project or the Crystallography Open Database and relaxing it with the learned potential PET-OMat", "space_group": "Immm", "cell": {"a": 4.379, "b": 4.467, "c": 25.898}, "sites": [["La", "2a", 0, 0, 0], ["La", "4j", 0.5, 0, 0.3497], ["Au", "4i", 0, 0, 0.2508], ["Au", "4j", 0.5, 0, 0.0949], ["Ge", "4i", 0, 0, 0.4512], ["Ge", "4j", 0.5, 0, 0.1925]]}}, "values": {"formation_energy_eV_per_atom": -0.829, "energy_above_hull_meV_per_atom": 0, "cohesive_energy_eV_per_atom": 4.56, "band_gap_eV": 0.0, "states_at_fermi_level_per_eV_per_atom": 0.34, "unenhanced_sommerfeld_coefficient_mJ_per_K2_per_mol_of_atoms": 0.79, "density_g_per_cm3": 9.96, "volume_Å3_per_atom": 22.67, "magnetic_order": "none", "formation_energy_with_spin_orbit_eV_per_atom": -0.85, "band_gap_with_spin_orbit_eV": 0.0, "states_at_fermi_level_with_spin_orbit_per_eV_per_atom": 0.33, "dimensions_of_bonding": 3, "is_polar": false, "nearest_neighbours_Å": {"Ge–Ge": 2.5, "Au–Ge": 2.52, "La–Au": 3.28, "La–Ge": 3.3}, "neighbours": {"La1": "4 Au at 3.28 Å and 8 Ge at 3.35 Å", "La2": "6 Ge (4 at 3.30 and 2 at 3.41 Å) and 8 Au (2 at 3.36 and 6 at 3.42 Å) [1 more Ge at 4.06 Å]", "Au1": "4 Ge (2 at 2.65 and 2 at 2.66 Å), 4 Au at 3.11 Å and 4 La (2 at 3.36 and 2 at 3.42 Å)", "Au2": "3 Ge at 2.52 Å and 6 La (2 at 3.28 and 4 at 3.42 Å)", "Ge1": "1 Ge at 2.50 Å, 2 Au at 2.52 Å and 6 La (4 at 3.35 and 2 at 3.41 Å)", "Ge2": "5 Au (1 at 2.52, 2 at 2.65 and 2 at 2.66 Å) and 4 La at 3.30 Å"}, "lowest_mixture_of_other_formulas": [{"formula": "LaAuGe", "space_group": "P6_3mc", "share_of_atoms": 0.545, "formation_energy_eV_per_atom": -0.977, "structure_is_from": "the Materials Project"}, {"formula": "LaAu2Ge2", "space_group": "I4/mmm", "share_of_atoms": 0.455, "formation_energy_eV_per_atom": -0.643, "structure_is_by_analogy": true}], "energy_above_that_mixture_meV_per_atom": -4}, "notes_on_the_results": {"notes": ["Another structure of this formula, one from Alexandria in space group C2/m, is level with the crystal, and has nearly the same volume.", "No lower state came from starting with parallel spins."]}, "run_times": {"relaxation_and_ground_state": ["The learned potential PET-MAD, first guess at the structure, which DFT may not use (11 atoms): 8 s on 4 vCPUs (AMD EPYC).", "Our DFT code, r²SCAN single point, 4 runs (11 atoms): from 13 s (128 k-points, light settings) to 24 s (128 k-points, spin-polarised, light settings) on 4 vCPUs (AMD EPYC), summing to 78 s.", "Our DFT code, r²SCAN single point (11 atoms, 400 k-points): 14 s on 16 vCPUs (AMD EPYC).", "Our DFT code, r²SCAN relaxation (11 atoms, 144 k-points, 5 steps): 12 s on 16 vCPUs (AMD EPYC).", "Our DFT code, r²SCAN single point with band energies (11 atoms, 200 k-points, bands at 171 k-points): 18 s on 16 vCPUs (AMD EPYC).", "Our DFT code, r²SCAN single point with density of states (11 atoms, 147 k-points, 1,176-point k-mesh for the density of states): 18 s on 16 vCPUs (AMD EPYC).", "Our DFT code, r²SCAN+SOC single point with density of states (11 atoms, 147 k-points, 1,176-point k-mesh for the density of states): 61 s on 16 vCPUs (AMD EPYC).", "Together these used 39 vCPU-minutes."]}}